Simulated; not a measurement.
{"formula": "Ca6N3IBr2", "space_group": "P-3m1", "property": "relaxed structure and formation energy", "method": {"name": "r²SCAN", "program": "dft", "known_error": "On compounds other than oxides and halides in our tests, it missed measured formation enthalpies by 0.06 eV per atom and volumes by 1.6% on average. Its competing phases and elements may have used any of our builds. Put on one zero, their energies agreed within 0.13 meV per atom in nine of ten, but about one magnetic run in fifty ended in another state."}, "notes": ["A learned potential took the relaxation's first steps, and DFT finished it. No distortion of lower symmetry was looked for, except any that an order of spins or orbitals brings, so the crystal may be unstable against one.", "The values with spin–orbit coupling rest on a further run, with no atom moved. All the others leave it out.", "The hull is built from a list of measured and predicted phases of these elements, in the same method. Most of those were relaxed by a learned potential and then loosely by DFT, which in a few left the potential's cell as it was.", "A label such as Ca1 counts that element's sites, in the structure's order.", "Our list of phases has no other structure of this formula, so none was compared.", "The gap in r²SCAN is typically 20 to 30% too narrow, by our tests.", "With spin–orbit coupling a gap in r²SCAN is usually too narrow, so it needn't be nearer the real one than the gap without."], "structure": {"cell": {"a": 3.738, "c": 20.975}, "sites": [["Ca", "2c", 0, 0, 0.268], ["Ca", "2d", "1/3", "2/3", 0.0575], ["Ca", "2d", "1/3", "2/3", 0.6171], ["N", "1a", 0, 0, 0], ["N", "2d", "1/3", "2/3", 0.3253], ["I", "1b", 0, 0, 0.5], ["Br", "2d", "1/3", "2/3", 0.8373]], "relaxed_in": "r²SCAN", "before_relaxation": {"source": "a calculated one, made by putting other elements into a structure from the Materials Project or the Crystallography Open Database and relaxing it with the learned potential PET-OMat", "space_group": "P-3m1", "cell": {"a": 3.758, "c": 21.154}, "sites": [["Ca", "2c", 0, 0, 0.2684], ["Ca", "2d", "1/3", "2/3", 0.0575], ["Ca", "2d", "1/3", "2/3", 0.6168], ["N", "1a", 0, 0, 0], ["N", "2d", "1/3", "2/3", 0.326], ["I", "1b", 0, 0, 0.5], ["Br", "2d", "1/3", "2/3", 0.8371]]}}, "values": {"formation_energy_eV_per_atom": -1.55, "energy_above_hull_meV_per_atom": 4, "cohesive_energy_eV_per_atom": 4.12, "band_gap_eV": 2.74, "gap_is_direct": false, "least_direct_gap_eV": 2.81, "density_g_per_cm3": 3.72, "volume_Å3_per_atom": 21.15, "magnetic_order": "none", "formation_energy_with_spin_orbit_eV_per_atom": -1.547, "band_gap_with_spin_orbit_eV": 2.57, "least_direct_gap_with_spin_orbit_eV": 2.8, "dimensions_of_bonding": 3, "is_polar": false, "nearest_neighbours_Å": {"Ca–N": 2.47, "Ca–Br": 3.09, "Ca–I": 3.27}, "neighbours": {"Ca1 and Ca2": "3 N at 2.47 Å and 3 Br at 3.09 Å [CaN₃Br₃ octahedron, angles 75 to 98°]", "Ca3": "3 N at 2.47 Å, 3 Ca at 3.23 Å and 3 I at 3.27 Å [CaN₃I₃ octahedron, angles 70 to 98°]", "N1 and N2": "6 Ca at 2.47 Å", "I": "6 Ca at 3.27 Å", "Br": "6 Ca at 3.09 Å"}, "lowest_mixture_of_other_formulas": [{"formula": "Ca2NBr", "space_group": "R-3m", "share_of_atoms": 0.667, "formation_energy_eV_per_atom": -1.641, "structure_is_from": "the Materials Project"}, {"formula": "Ca2NI", "space_group": "P6_3/mmc", "share_of_atoms": 0.333, "formation_energy_eV_per_atom": -1.38, "structure_is_from": "the Materials Project"}], "energy_above_that_mixture_meV_per_atom": 4}, "notes_on_the_results": {"notes": ["Through their 3 N and 3 Br, Ca1 and Ca2 each share edges with 12 Ca, and corners with 6 Ca (Ca–N/Br–Ca 180°). Through its 3 N and 3 I, Ca3 shares edges with 12 Ca, and corners with 6 Ca (Ca–N/I–Ca 180°).", "The formation energy is relative to fcc Ca, N₂ molecules, solid I₂ and solid Br₂.", "No moments survive from a start with parallel spins.", "The band gap is indirect, from Γ to M. The least direct gap lies at M."]}, "run_times": {"relaxation_and_ground_state": ["The learned potential PET-MAD, first guess at the structure, which DFT may not use (12 atoms): 13 s on 4 vCPUs (Intel Xeon).", "r²SCAN single point, 3 runs (12 atoms): from 7 s (27 k-points) to 17 s (36 k-points, spin-polarised) on 4 vCPUs (Intel Xeon), summing to 40 s.", "r²SCAN relaxation (12 atoms, 36 k-points, 4 steps): 3 s on one H100 GPU.", "r²SCAN single point with band energies, 2 runs (12 atoms, 36 k-points): 21 s (bands at 27 k-points) and 22 s (bands at 42 k-points) on 4 vCPUs (Intel Xeon).", "r²SCAN+SOC single point with band energies (12 atoms, 27 k-points, bands at 8 k-points): 10 s on 4 vCPUs (AMD EPYC 9R45).", "r²SCAN+SOC single point with band energies (12 atoms, 27 k-points, with a search for the band edges over many further k-points): 7 s on 16 vCPUs (AMD EPYC).", "Together these used 8.9 vCPU-minutes and 3 s of an H100."]}}